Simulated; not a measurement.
{"formula": "La2Ni4IrSn3", "space_group": "P-4m2", "property": "Mössbauer parameters", "of": {"nucleus": "193Ir"}, "method": {"name": "r²SCAN", "program": "dft", "known_error": "These runs use the DFT code's usual PAW data, as the ground state did."}, "notes": ["The hyperfine field rests on the calculated magnetic order, leaves out its orbital and dipolar parts, which can be as large, and isn't given as a value. It has hardly been tested at this nucleus, and may be several times off.", "Spin–orbit coupling is left out, which can move the gradients at and beside Ir and Sn. In our tests it moved some heavy elements' by next to nothing, and Bi's in Bi₂Se₃ by over half.", "The gradients are those of the magnetic state, whose order, uneven filling of the orbitals or slight distortion can give a site a gradient or an asymmetry that the structure's symmetry forbids.", "The remaining notes are on the crystal's structure and ground state.", "The magnetic orders were compared without spin–orbit coupling, which is strong on Ir, and can change which is lowest."], "caution": "The crystal's structure or ground state is in some doubt; see the notes after the results.", "values": {"sites": {"Ir": {"isomer_shift_mm_per_s": 0.71, "quadrupole_splitting_mm_per_s": 0.45, "Vzz_1e21_V_per_m2": 2.9, "asymmetry": 0, "Vzz_axis": "along c", "contact_hyperfine_field_T": null}}}, "structure": {"cell": {"a": 4.335, "c": 10.357}, "sites": [["La", "2g", 0, 0.5, 0.2555], ["Ni", "1a", 0, 0, 0], ["Ni", "1b", 0.5, 0.5, 0], ["Ni", "2g", 0, 0.5, 0.6264], ["Ir", "1c", 0.5, 0.5, 0.5], ["Sn", "1d", 0, 0, 0.5], ["Sn", "2g", 0, 0.5, 0.8747]], "relaxed_in": "r²SCAN", "starting_structure": "a calculated one from the Alexandria database"}, "ground_state": {"method": "r²SCAN", "program": "dft", "energy_above_hull_meV_per_atom": 102, "magnetic_order": "ferromagnetic", "kind_of_order_is_decided_in_this_method": false}, "notes_on_the_results": {"notes": ["The parameters are for atoms at rest. Velocities are for the γ ray of 73 keV. The splitting has the sign of eQVzz, for the ground level's tabulated quadrupole moment Q of +751 mb (Stone, IAEA, INDC(NDS)-0833, 2021).", "At Ir the calculation gives a contact hyperfine field of −3.8 T, counted as positive along the crystal's net spin moment.", "By Löwdin's projections in the DFT code, Ir's d orbitals hold 8.10 electrons, and dxy + dx²−y² − (dxz + dyz)/2 − dz² is −0.05, with z along the axis of Vzz. These counts move charge from anions to cations, so they compare only between sites with like neighbours, and to about 0.03 electron. A positive imbalance makes Vzz more positive, but uneven p orbitals, which aren't counted, often outweigh it.", "The isomer shift is against Ir metal, from the density at the nucleus by a straight line that is fitted to the measured shifts of 7 sites. So few sites make the known error itself unsure, and five of them are complex ions, which we calculated in salts of our own choice.", "The remaining notes are on the crystal's structure and ground state.", "The magnetic order is undecided, since the lowest states are too close to rank with confidence. DFT often gives a metal weak moments that the real one lacks, so this one's may not be real."]}, "run_times": {"this_property": ["r²SCAN single point with electric field gradients (10 atoms, 2,000 k-points, spin-polarised): 5.9 min on 16 vCPUs (Intel Xeon).", "r²SCAN single point with electric field gradients on a coarser k-mesh as a check (10 atoms, 968 k-points, spin-polarised): 7.9 min on 4 vCPUs (Intel Xeon).", "r²SCAN single point (10 atoms, 512 k-points, spin-polarised): 42 s on 16 vCPUs (AMD EPYC).", "Together these used 2.3 vCPU-hours."]}}